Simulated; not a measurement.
{"formula": "Nb2WSeS5", "space_group": "Cm", "property": "band gap", "method": {"name": "HSE06, without phonons or spin–orbit coupling", "program": "dft", "known_error": "In our tests HSE06 closed several narrow gaps, of up to 0.3 eV, and an optical one of 0.75 eV. A zero can also be false where the real crystal has a lower symmetry."}, "notes": ["The calculation keeps the crystal's symmetry, so it could miss a gap that needs orbitals or charges to order, or atoms to pair."], "structure": {"cell": {"a": 5.739, "b": 9.914, "c": 6.439, "beta": 106.83}, "sites": [["Nb", "4b", 0, 0.1681, 0], ["W", "2a", 0.4927, 0, 0.9992], ["Se", "2a", 0.7335, 0, 0.723], ["S", "2a", 0.9011, 0, 0.2434], ["S", "4b", 0.2527, 0.1631, 0.7492], ["S", "4b", 0.4163, 0.163, 0.2508]], "relaxed_in": "r²SCAN+rVV10", "starting_structure": "a calculated one, made by putting other elements into a structure from the Materials Project or the Crystallography Open Database and relaxing it with the learned potential PET-OMat"}, "values": {"band_gap_eV": 0.0, "band_gap_with_spin_orbit_eV": null}, "ground_state": {"method": "r²SCAN+rVV10", "program": "dft", "energy_above_hull_meV_per_atom": 31, "band_gap_eV": 0.0, "band_gap_with_spin_orbit_eV": 0.0, "magnetic_order": "none"}, "notes_on_the_results": {"notes": ["HSE06 with spin–orbit coupling wasn't run, since so plain a metal would have no gap with it either."]}, "run_times": {"this_property": ["HSE06 single point with band energies (9 atoms, 100 k-points, bands at 9 k-points): 44 s on 16 vCPUs (AMD EPYC).", "HSE06 single point (9 atoms, 100 k-points): 23 s on 16 vCPUs (AMD EPYC).", "Together these used 18 vCPU-minutes."]}}